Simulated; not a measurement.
{"formula": "La5Pd5Ag2", "space_group": "C2/m", "property": "orbital make-up of the electronic states", "method": {"name": "r²SCAN, with Löwdin's projections of the states", "program": "our DFT code", "known_error": "In our tests on 61 crystals, our DFT code and VASP agreed within 0.05 eV on a centre and 1 point on a share nine times in ten, but another choice of orbitals often changes a share by 10 to 60% of itself, and typically moves a centre by 0.1 eV, or by 0.3 for an early metal's d and 0.7 for a metal's p."}, "notes": ["Our DFT code projects the states on free atoms' orbitals, made orthogonal by Löwdin's method, and our own script averages over energy, so counts and shares are approximate.", "A shell's centre is the mean energy of the middle 80% of its filled states, over all its element's atoms, and its marks are the means around their 10% and 90% points. Its count includes its share of the bonds, so a formally empty shell has one too.", "Energies are from the Fermi level, and states are counted down to −12 eV, or −17 for La 5d. A shell may have gaps between its marks, so its centre is a mean and needn't be a level. Weight in a distant band can pull a mark far out, and the centre too.", "Densities of states are of both spins, and are converged to about 5%, except beside narrow peaks and in dips. Those at the Fermi level are averaged over about 0.1 eV, so beside a steep edge they take in its tail.", "The rest of the states lies in shells that aren't named, such as most elements' outer s, or in no orbital, as between the atoms. Most metals' empty p shells aren't projected on, so their neighbours' counts and shares take in part of that weight.", "The d shell of La is wide enough to take in part of the neighbours' states, so its weight in the filled states and at the Fermi level can be too high.", "The f shell of La is empty in the free atom, so its count is mixed in from other states, and its weight in the filled states and at the Fermi level depends much on the projection."], "values": {"filled_shells": {"La 5d": {"electrons_per_atom": 2.1, "centre_eV": -2.18, "lower_mark_eV": -4.5, "upper_mark_eV": -0.2}, "La 4f": {"electrons_per_atom": 0.2, "centre_eV": -2.26, "lower_mark_eV": -4.3, "upper_mark_eV": -0.2}, "Pd 4d": {"electrons_per_atom": 9.3, "centre_eV": -3.22, "lower_mark_eV": -4.1, "upper_mark_eV": -2.3}, "Ag 4d": {"electrons_per_atom": 9.7, "centre_eV": -5.37, "lower_mark_eV": -5.6, "upper_mark_eV": -4.1}}, "states_at_the_fermi_level_per_eV_per_atom": 0.61, "mean_states_per_eV_per_atom_in_ranges_from_the_fermi_level": {"−1.5 to 0 eV": 0.44, "−0.3 to 0 eV": 0.62, "0 to 0.3 eV": 0.64, "0 to 1.5 eV": 0.96}, "shares_at_the_fermi_level_percent": {"La 5d": 59, "Pd 4d": 8, "La 4f": 6, "Ag 4d": 1, "the rest": 26}, "states_at_the_fermi_level_per_eV_per_atom_of_its_element": {"La 5d": 0.86, "La 4f": 0.09, "Pd 4d": 0.11, "Ag 4d": 0.04}}, "structure": {"cell": {"a": 15.438, "b": 4.142, "c": 11.423, "beta": 125.29}, "sites": [["La", "2a", 0, 0, 0], ["La", "4i", 0.1047, 0, 0.4297], ["La", "4i", 0.1861, 0, 0.8232], ["Pd", "2d", 0, 0.5, 0.5], ["Pd", "4i", 0.281, 0, 0.3381], ["Pd", "4i", 0.4211, 0, 0.1165], ["Ag", "4i", 0.3599, 0, 0.7481]], "relaxed_in": "r²SCAN", "starting_structure": "a calculated one from the Alexandria database"}, "ground_state": {"method": "r²SCAN", "program": "our DFT code", "energy_above_hull_meV_per_atom": 74, "magnetic_order": "none"}, "notes_on_the_results": {"notes": ["Within 1.5 eV of the Fermi level the density of states, per eV and atom and averaged over about 0.1 eV, is highest (1.59) at +1.40 eV. Within 1.5 eV of the Fermi level it is lowest (0.29) at −1.25 eV."]}, "run_times": {"this_property": ["Our DFT code, r²SCAN single point with density of states (12 atoms, 9×9×9 k-mesh, 17×17×17 k-mesh for the density of states): 3.1 min on 16 vCPUs (AMD EPYC)."]}}